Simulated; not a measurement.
{"formula": "Ta2Pd9Al", "space_group": "P4/mmm", "property": "relaxed structure and formation energy", "method": {"name": "r²SCAN", "program": "dft", "known_error": "On alloys and other crystals with few anions or none in our tests, it missed measured formation enthalpies by 0.05 eV per atom and volumes by 1.5% on average. Its competing phases and elements may have used any of our builds. Put on one zero, their energies agreed within 0.13 meV per atom in nine of ten, but about one magnetic run in fifty ended in another state."}, "notes": ["A learned potential took the relaxation's first steps, and DFT finished it. No distortion of lower symmetry was looked for, except any that an order of spins or orbitals brings, so the crystal may be unstable against one.", "The values with spin–orbit coupling rest on a further run, with no atom moved. All the others leave it out.", "The hull is built from a list of measured and predicted phases of these elements, in the same method. Most of those were relaxed by a learned potential and then loosely by DFT, which in a few left the potential's cell as it was.", "In our tests the cohesive energies of 22 transition metals missed by 0.4 eV per atom on average, and a compound carries its elements' errors in proportion.", "The states at the Fermi level are averaged over about 0.1 eV.", "A label such as Pd1 counts that element's sites, in the structure's order.", "The formation energy is relative to bcc Ta, fcc Pd (ferromagnetic in r²SCAN, unlike the real metal; the moments lower that metal by about 10 meV per Pd atom) and fcc Al.", "Our list of phases has no other structure of this formula, so none was compared."], "values": {"formation_energy_eV_per_atom": -0.504, "energy_above_hull_meV_per_atom": 49, "cohesive_energy_eV_per_atom": 5.2, "band_gap_eV": 0.0, "states_at_fermi_level_per_eV_per_atom": 0.63, "unenhanced_sommerfeld_coefficient_mJ_per_K2_per_mol_of_atoms": 1.48, "density_g_per_cm3": 12.42, "volume_Å3_per_atom": 15.0, "magnetic_order": "none", "formation_energy_with_spin_orbit_eV_per_atom": -0.507, "band_gap_with_spin_orbit_eV": 0.0, "states_at_fermi_level_with_spin_orbit_per_eV_per_atom": 0.55, "dimensions_of_bonding": 3, "is_polar": false, "nearest_neighbours_Å": {"Ta–Pd": 2.7, "Pd–Pd": 2.75, "Pd–Al": 2.77}, "neighbours": {"Ta": "12 Pd (4 at 2.70, 4 at 2.77 and 4 at 2.83 Å) [cuboctahedron]", "Pd1": "4 Al at 2.77 Å and 8 Pd at 2.78 Å [cuboctahedron]", "Pd2": "8 Pd (4 at 2.75 and 4 at 2.77 Å) and 4 Ta at 2.83 Å [cuboctahedron]", "Pd3": "8 Pd (4 at 2.75 and 4 at 2.77 Å) and 4 Ta at 2.77 Å [cuboctahedron]", "Pd4": "2 Ta at 2.70 Å, 8 Pd (6 at 2.77 and 2 at 2.78 Å) and 2 Al at 2.78 Å [cuboctahedron]", "Al": "12 Pd (4 at 2.77 and 8 at 2.78 Å) [cuboctahedron]"}, "shortest_distances_of_other_pairs_Å": {"Ta–Al": 3.84, "Ta–Ta": 3.91, "Al–Al": 3.91}, "lowest_mixture_of_other_formulas": [{"formula": "TaPd6Al", "space_group": "P4/mmm", "share_of_atoms": 0.667, "formation_energy_eV_per_atom": -0.589, "structure_is_from": "Alexandria"}, {"formula": "TaPd3", "space_group": "I4/mmm", "share_of_atoms": 0.333, "formation_energy_eV_per_atom": -0.481, "structure_is_from": "the Materials Project"}], "energy_above_that_mixture_meV_per_atom": 49}, "structure": {"cell": {"a": 3.914, "c": 11.754}, "sites": [["Ta", "2g", 0, 0, 0.3266], ["Pd", "1c", 0.5, 0.5, 0], ["Pd", "2e", 0, 0.5, 0.5], ["Pd", "2h", 0.5, 0.5, 0.335], ["Pd", "4i", 0, 0.5, 0.1679], ["Al", "1a", 0, 0, 0]], "relaxed_in": "r²SCAN", "before_relaxation": {"source": "a calculated one from the Alexandria database", "space_group": "P4/mmm", "cell": {"a": 3.951, "c": 11.845}, "sites": [["Ta", "2g", 0, 0, 0.3266], ["Pd", "1c", 0.5, 0.5, 0], ["Pd", "2e", 0, 0.5, 0.5], ["Pd", "2h", 0.5, 0.5, 0.3349], ["Pd", "4i", 0, 0.5, 0.168], ["Al", "1a", 0, 0, 0]]}}, "notes_on_the_results": {"notes": ["No lower state came from starting with parallel or opposed spins."]}, "run_times": {"relaxation_and_ground_state": ["The learned potential PET-MAD, first guess at the structure, which DFT may not use (12 atoms): 13 s on 4 vCPUs (Intel Xeon).", "r²SCAN single point, 10 runs (12 atoms): from 11 s (256 k-points, light settings) to 48 s (243 k-points, spin-polarised, light settings) on 4 vCPUs (Intel Xeon), summing to 3.3 min.", "r²SCAN single point, 4 runs (24 atoms, spin-polarised, light settings): from 9 s (98 k-points) to 31 s (128 k-points) on 16 vCPUs, summing to 83 s.", "r²SCAN relaxation (12 atoms, 196 k-points, 5 steps): 11 s on 16 vCPUs (Intel Xeon).", "r²SCAN single point with band energies (12 atoms, 256 k-points, bands at 126 k-points): 9 s on 16 vCPUs (AMD EPYC).", "r²SCAN single point with density of states (12 atoms, 128 k-points, 1,024-point k-mesh for the density of states): 12 s on 16 vCPUs (Intel Xeon).", "r²SCAN+SOC single point with density of states (12 atoms, 128 k-points, 1,024-point k-mesh for the density of states): 31 s on 16 vCPUs (Intel Xeon).", "Together these used 53 vCPU-minutes."]}}